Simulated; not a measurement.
{"step": "Al(acac)* → Al* + acac*", "abbreviations": {"acac": "acetylacetonate, C5H7O2"}, "face": "Mo(110)", "about": "Part of a network of reactions for the thermal atomic layer deposition of Mo on itself. The slab was cut from the crystal at rev-vdW-DF2's lattice (a = 3.149 Å), and is 6.7 Å thick, with its lowest 50% of atoms held. In rev-vdW-DF2's tests of this slab with Cl, CO and an adatom, a finer k-mesh than the energies' moved an energy of adsorption by up to 0.03 eV (1.5%), a wider cell (where the site was the same) by 0.02 eV (0.8%), and more held layers by 0.02 eV (0.9%), where the percentages are of those energies' mean size. ", "method": "Plane-wave PAW DFT in our DFT code. rev-vdW-DF2 made the structures and vibrations, from starts that learned potentials proposed, and r²SCAN+rVV10, optB88-vdW and RPBE are single points on those structures. optB88-vdW is close kin to rev-vdW-DF2, so their agreement shows little, and RPBE has no dispersion, so it binds large fragments too weakly. A star marks what is adsorbed. Each fragment is alone in its cell on a clean face, where a film that grows is crowded and rough. Energies are electronic, with no zero-point energy unless they say so. The slab is Mo64, with its lowest 32 atoms held, in a cell of 1.12 nm² by 25 Å, with a dipole correction. Its k-mesh is 2×2 shifted for structures and 3×3 for energies, which are extrapolated from a Gaussian smearing of 0.2 eV. Each energy had a search for lower electronic states. rev-vdW-DF2's also tested for a magnet, and the other methods have spin only where it found one. Wavenumbers are with the slab held still, so by the reduced mass the stretch of a bond to one of its atoms is too low, by up to about half where that atom is much the lighter. Reactants and products are each at their lowest found, and apart, from runs that aren't among those timed here. Atoms count as bonded within 1.22 times the sum of their covalent radii plus 0.1 Å, and hollows of different stacking aren't told apart.", "search": "The learned potential PET-MAD began 32 scans, and refined the lowest, which it also tried at 24 other places. Another learned potential climbed from 32 copies of the lowest tops. DFT tried 4 of the lowest paths, and a lower one may exist. Moves between sites and conformers are taken to be faster than the step. One calculator jumped between all these structures, which is the likely cause of any warning on its trajectory's energy.", "known_errors": ["Against 15 barriers of small molecules on Ru, Rh, Ir and NiAl, derived from measurements (three are those of functionals that match molecular beams, one of them RPBE), the mean absolute error was 0.41 eV (46% of the mean size) in rev-vdW-DF2, 0.50 (55%) in r²SCAN+rVV10, 0.35 (39%) in optB88-vdW and 0.16 (18%) in RPBE. On average rev-vdW-DF2 put the 7 from the gas 0.56 eV (77%) too low, the 5 splittings on the surface 0.29 eV (31%) too low and the 3 recombinations 0.28 eV (22%) too high. In rev-vdW-DF2, 29 differences between them of over 0.2 eV (0.87 on average) were 58% off, and 86% had the right sign. So rev-vdW-DF2 missed our pass mark (0.2 eV and 25%, with differences under 50% off and 85% right in sign). RPBE met it. Trends between faces are barely tested. No measured case had a halogen, a precursor or a large ligand, or was on Mo or a silicide.", "In all 26 whole reactions that were checked against tabulated enthalpies (of metal halides, carbonyls and RuO₄), all four methods put the way from the gaseous precursor to the film too far uphill, by a mean 1.6 to 1.9 eV a molecule (47% to 57% of the mean size). Their spread doesn't show this error, and how it's shared among the steps is unknown.", "A random 162 steps were searched again on PET-MAD alone, about three times as hard and from another seed. In rev-vdW-DF2 its top was over 0.1 eV lower (about 14% of a typical barrier) in 24, and that much higher in 11. Only 10 of the lower ones were converged saddles that lead to the products, and those were at most 0.5 eV lower.", "As a test of the program alone, VASP made r²SCAN+rVV10 single points on the same structures for 1099 steps of smaller fragments without spin. Its barriers differed from our DFT code's by a mean 0.004 eV (0.6% of their mean size), and by at most 0.03."], "outcome": "The top is a saddle that was converged on DFT's forces, with a negative curvature along its mode. DFT relaxations from its two sides gave the structures before and after it. Those could stop at 0.05 eV/Å, so either may be a shelf and no true minimum. It's the highest point of a path of several stages, not all of which DFT followed.", "top_above_the_reactants_eV": {"rev-vdW-DF2": 0.69, "r²SCAN+rVV10": 0.88, "optB88-vdW": 0.61, "RPBE": 0.58, "range": "0.30 eV, 43% of their mean size (0.27 eV without RPBE)"}, "reaction_energy_eV": {"rev-vdW-DF2": 0.21, "r²SCAN+rVV10": 0.26, "optB88-vdW": 0.13, "RPBE": 0.01, "range": "0.25 eV, 164% of their mean size (0.13 eV without RPBE)", "signs": "too near zero to tell"}, "rates": {"about": "By transition-state theory, at kT/h over the highest in free energy of the top and the two sides, with no tunnelling, diffusion or count of equivalent paths. Where two fragments meet, a constant is per site, and is to be multiplied by both coverages. The adsorbate's atoms vibrate harmonically on a rigid slab, with imaginary modes and those under 50 cm⁻¹ raised to that, which understates the entropy of what is loosely bound.", "°C": [200, 300, 400], "forward": {"rev-vdW-DF2_zero_point_change_to_the_top_eV": 0.01, "rev-vdW-DF2_prefactor_over_the_top_at_300_°C_per_s": "2.1e+13", "log10_rate_constant_per_s": {"rev-vdW-DF2": [5.8, 7.1, 8.1], "r²SCAN+rVV10": [3.8, 5.5, 6.7], "optB88-vdW": [6.6, 7.8, 8.7], "RPBE": [7.0, 8.2, 9.0], "range": [3.2, 2.7, 2.3], "range_without_RPBE": [2.8, 2.3, 2.0]}}, "backward": {"rev-vdW-DF2_zero_point_change_to_the_top_eV": -0.02, "rev-vdW-DF2_prefactor_over_the_top_at_300_°C_per_s": "3.3e+12", "log10_rate_constant_per_s": {"rev-vdW-DF2": [7.5, 8.4, 9.0], "r²SCAN+rVV10": [6.0, 7.2, 8.0], "optB88-vdW": [7.6, 8.5, 9.1], "RPBE": [6.6, 7.7, 8.4], "range": [1.6, 1.3, 1.1], "range_without_RPBE": [1.6, 1.3, 1.1]}}}, "in_rev-vdW-DF2": {"apart": {"Al(acac)*": "Al to 3 Mo; C to 1 Mo (×2); H to 1 Mo; C to 3 Mo; O to 1 Mo (×2); C to 2 Mo", "Al*": "Al to 4 Mo", "acac*": "C to 1 Mo (×2); O to 2 Mo (×2); C to 2 Mo"}, "along_the_path": {"before": {"eV_against_the_top_on_the_structures_mesh": -0.3, "parting_Al1–O7_Å": 1.9, "bonded": "Al to 4 Mo; C to 1 Mo (×2); O to 2 Mo (×2); C to 2 Mo"}, "top": {"eV_against_the_top_on_the_structures_mesh": 0.0, "parting_Al1–O7_Å": 2.75, "bonded": "Al to 3 Mo; C to 1 Mo (×2); O to 2 Mo (×2); C to 2 Mo"}, "after": {"eV_against_the_top_on_the_structures_mesh": -0.52, "parting_Al1–O7_Å": 4.26, "bonded": "Al to 4 Mo; C to 1 Mo (×2); O to 2 Mo (×2); C to 2 Mo"}}, "at_the_top": {"bonds_to_the_slab_Å": {"Al1–Mo(s)": [2.6, 2.61, 3.15], "C6–Mo(s)": [2.24], "O7–Mo(s)": [2.1, 2.18], "C8–Mo(s)": [2.44, 2.56], "C10–Mo(s)": [2.22], "O15–Mo(s)": [2.11, 2.17]}, "own_bonds_Å": {"C2–C6": 1.51, "C6–O7": 1.42, "C6–C8": 1.47, "C8–C10": 1.46, "C10–C11": 1.51, "C10–O15": 1.41}, "bader_charge_e": -1.2, "bader_charges_e": {"Al1": 0.51, "C2": 0.03, "C6": 0.26, "O7": -1.1, "C8": -0.23, "C10": 0.3, "C11": 0.04, "O15": -1.08}, "work_function_eV": {"clean": 4.84, "with_it": 4.15}, "d_band_centre_of_the_bonded_atoms_when_clean_eV": -0.21, "largest_move_of_a_slab_atom_Å": 0.2, "wavenumbers_cm-1": "97i 98 104 137 140 158 189 219 238 243 249 267 271 360 379 402 465 500 543 635 767 775 852 907 976 998 1012 1043 1113 1169 1209 1344 1349 1359 1402 1415 1427 1428 2888 2895 2937 2969 3014 3021 3042", "structure_Å": "Al1 0.00 0.00 2.14; C2 -3.86 -1.71 3.24; H3 -3.54 -1.19 4.16; H4 -4.82 -2.20 3.42; H5 -3.12 -2.49 3.00; C6 -3.98 -0.73 2.09; O7 -2.72 -0.18 1.73; C8 -5.08 0.24 2.15; H9 -5.94 -0.13 2.72; C10 -5.07 1.70 2.10; C11 -5.81 2.48 3.15; H12 -5.97 3.52 2.82; H13 -6.79 2.03 3.35; H14 -5.22 2.51 4.09; O15 -3.88 2.33 1.67; Mo(s) -2.02 -1.29 0.08; Mo(s) 0.60 -1.37 0.00; Mo(s) -0.24 1.40 -0.04; Mo(s) -4.84 -1.29 0.10; Mo(s) -2.86 1.30 0.14; Mo(s) -5.87 1.25 0.08; Mo(s) -3.96 3.82 0.09"}}, "run_times": ["a search for a fragment's poses with the learned potential PET-MAD (79 atoms): 722 s on 16 vCPUs (Intel Xeon).", "a search for a step's saddles with the learned potential PET-MAD (79 atoms): 1,475 s on 16 vCPUs (AMD EPYC).", "rev-vdW-DF2 search for a saddle and its ends in our DFT code, with the learned potential PET-MAD choosing the steps, 2 runs (79 atoms): 1,364 to 1,596 s each on 16 vCPUs (Intel Xeon).", "rev-vdW-DF2 relaxation of a slab in our DFT code (64 atoms): 29 s on 16 vCPUs (AMD EPYC).", "rev-vdW-DF2 single point on a slab in our DFT code, with a search for lower electronic states, 3 runs (64 to 79 atoms): 20 to 903 s each on 16 vCPUs (AMD EPYC, Intel Xeon).", "r²SCAN+rVV10 single point on a slab in our DFT code, with a search for lower electronic states, 2 runs (64 to 79 atoms): 166 to 177 s each on 16 vCPUs (AMD EPYC).", "optB88-vdW single point on a slab in our DFT code, with a search for lower electronic states, 2 runs (64 to 79 atoms): 41 to 168 s each on 16 vCPUs (AMD EPYC, Intel Xeon).", "RPBE single point on a slab in our DFT code, with a search for lower electronic states, 2 runs (64 to 79 atoms): 45 to 155 s each on 16 vCPUs (AMD EPYC, Intel Xeon).", "searches for saddles and their ends with a learned potential, and not DFT (79 atoms): 18 s on one shared H100.", "rev-vdW-DF2 force constants of an adsorbate by finite differences in our DFT code, 3 runs (79 atoms): 501 to 1,160 s each on 16 vCPUs (AMD EPYC, Intel Xeon)."]}